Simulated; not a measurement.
{"formula": "PbNpF6", "space_group": "Fm-3m", "property": "magnetic ground state among collinear orders", "method": {"name": "r²SCAN+U (U = 1 eV on Np)", "program": "dft", "known_error": "Our tests don't give its error for the magnetic order of a compound of Np or Pu, and it can choose the wrong order, or give one to a crystal that really has none."}, "notes": ["The moments are spins alone, and a site's is that within a sphere whose radius is about 0.4 of its atom's shortest bond.", "The values with spin–orbit coupling rest on a further run, with no atom moved and the spins started along c. All the others leave it out. A small change in an actinide's spin doesn't show that the coupling matters little.", "The moments on neptunium are the spins alone, without the orbital moment, which opposes the spin and is usually as large or larger. The real moments on neptunium, and their order, may be quite different, or they may vanish.", "With spin–orbit coupling a gap in r²SCAN+U is usually too narrow, so it needn't be nearer the real one than the gap without."], "caution": "Some of these results are doubtful; see the notes after them.", "values": {"magnetic_order": "ferromagnetic", "kind_of_order_is_decided_in_this_method": false, "net_moment_μB_per_formula_unit": 3.0, "magnetisation_T": 0.18, "site_moments_μB": {"Np": 2.59}, "with_spin_orbit": {"sizes_of_spin_moments_μB": {"Np": 2.46}, "net_spin_moment_μB_per_formula_unit": 2.87}, "without_it_on_the_same_k_points": {"sizes_of_spin_moments_μB": {"Np": 2.59}, "net_spin_moment_μB_per_formula_unit": 3.0}, "list_of_orders": [{"order": "spins opposed in half of the Np–Np pairs at 6.54 Å", "energy_meV_per_magnetic_atom": -0.3}, {"order": "parallel spins", "energy_meV_per_magnetic_atom": 0}, {"order": "spins opposed in 2/3 of the Np–Np pairs at 6.54 Å", "energy_meV_per_magnetic_atom": 0.0}, {"order": "no moments", "energy_meV_per_magnetic_atom": 2914}]}, "structure": {"cell": {"a": 9.249}, "sites": [["Pb", "4a", 0, 0, 0], ["Np", "4b", 0.5, 0.5, 0.5], ["F", "24e", 0.2649, 0, 0]], "relaxed_in": "r²SCAN+U (U = 1 eV on Np)", "starting_structure": "a calculated one from the Alexandria database"}, "ground_state": {"method": "r²SCAN+U", "program": "dft", "energy_above_hull_meV_per_atom": 74}, "notes_on_the_results": {"notes": ["By their coarse meshes of k-points, the list's energies can be several meV off.", "The lowest orders that were compared lie within 1 meV per magnetic atom of each other, so in this method the crystal would order only below about 10 K, if at all, unless other pairs of spins couple more strongly.", "The magnetic order is undecided, since the lowest states are too close to rank with confidence. One of them has opposed spins and no net moment, and the values are for another.", "No state is clearly lower than this one, of those found from four collinear starts. The list's distances and energies, per Np, are from rougher runs with fewer k-points, on the structure relaxed from parallel spins. With the full k-points, and relaxed only where that promised a gain, the best other state lies 0.3 meV per Np lower. That is so slight that parallel spins are shown by convention. The gap depends on the order: in r²SCAN+U and on the same k-points, another state, with opposed spins and no net moment, has a gap that is 0.11 eV wider. In the list, the state at +2914 is a metal.", "The electrons with a U may settle in several states, and this is the lowest that a search found in this cell. A run that starts from free atoms' orbitals, with high parallel spins, ends instead in a metal. That lies 164 meV per atom above the lowest state that a search of the orbitals finds, with both on a starting guess that a learned potential had relaxed and DFT hadn't."]}}